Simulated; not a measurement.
{"formula": "AgCuCdSnSe4", "space_group": "I-4", "property": "lattice thermal conductivity", "of": {"temperature_K": 300}, "method": {"name": "the phonons' Boltzmann equation with three-phonon, four-phonon and isotope scattering but none by electrons, and wave-like tunnelling between branches, on forces from r²SCAN+rVV10", "program": "The DFT code, phono3py 4.13 and FourPhonon 1.3, with our own scripts for the force constants", "known_error": "In our test of r²SCAN near 300 K on 7 crystals with such strongly damped phonons, it was typically a factor of 1.4 from the measured value, and mostly too low. None of those was a metal or a magnet, or held hydrogen."}, "notes": ["Ag and Cu are ordered here on sites with like surroundings, over which a real sample may mix them at random. The conductivity is the ordered model's. Scattering by disorder is left out, so the disordered alloy's may be several times lower, above all where it mixes unlike masses.", "The conductivity is a mean over directions, for the perfect lattice as it is at 0 K, whether or not that survives to this temperature.", "The force constants were fitted to the forces in 178 randomly displaced supercells, without the long-range forces of Born charges, which need a gap.", "The strongest bonds set the cubic forces' share, which says little of a loosely held atom.", "The carriers' medians are weighted by the heat that each mode carries, and that of the free path needn't be the product of the other two. These medians follow whichever modes still carry the heat, so more scattering can raise them.", "Branches are counted from the lowest at each wavevector.", "The phonons' mesh has 1,210 wavevectors, and a listed mode's share of the heat is that of all its equivalent wavevectors together. The modes nearest Γ also stand for the longer waves that the mesh misses, so their shares, and those of the lowest frequencies, depend on the mesh. The four-phonon rates are sampled at random, so the lifetime and share of a mode that is scattered mostly that way can be far off.", "Tunnelling between branches is in the conductivity, and is left out of the shares of the heat and of the medians.", "The grains' walls are taken to scatter every phonon. The values by axis within one grain have the bulk crystal's tunnelling.", "The heat capacity and the diffusivity too are the vibrations' alone.", "The supercells' electrons are smeared by 0.2 eV, which weakens any anomaly that comes from the Fermi surface.", "Wavevectors q are in the reciprocal axes of the conventional cell.", "The values leave out spin–orbit coupling.", "The remaining notes are on the crystal's structure and ground state.", "r²SCAN+rVV10 puts Cu's and Ag's filled d levels too high, so such a compound's gap is typically 0.6 to 1.1 eV too narrow, and can close."], "caution": "Some of these results are doubtful; see the notes after them.", "structure": {"cell": {"a": 5.824, "c": 12.162}, "sites": [["Ag", "2a", 0, 0, 0], ["Cu", "2c", 0, 0.5, 0.25], ["Cd", "2b", 0, 0, 0.5], ["Sn", "2d", 0, 0.5, 0.75], ["Se", "8g", 0.2362, 0.2599, 0.1341]], "relaxed_in": "r²SCAN+rVV10", "starting_structure": "a calculated one from the Open Quantum Materials Database"}, "values": {"conductivity_W_per_m_K": 1.3, "conductivity_by_axis_W_per_m_K": {"a": 1.3, "b": 1.3, "c": 1.2}, "isotopically_pure_conductivity_W_per_m_K": 1.3, "conductivity_in_100_nm_grains_W_per_m_K": 0.89, "conductivity_by_axis_within_one_100_nm_grain_W_per_m_K": {"a": 0.94, "b": 0.94, "c": 0.78}, "frequency_below_which_heat_is_carried_in_100_nm_grains_cm-1": {"50%": 29, "90%": 91}, "percent_of_heat_by_the_lowest_three_branches_in_100_nm_grains": 58, "lattice_thermal_diffusivity_mm2_per_s": 0.84, "isochoric_heat_capacity_MJ_per_m3_K": 1.54, "heat_carriers": {"median_free_path_nm": 37, "median_speed_km_per_s": 1.7, "median_lifetime_ps": 22, "percent_of_heat_capacity_that_carries_half_the_heat": 0.52}, "frequency_below_which_heat_is_carried_cm-1": {"50%": 23, "90%": 82}, "percent_of_heat_by_frequency_cm-1": {"0 to 10": 9, "10 to 20": 36, "20 to 30": 22, "30 to 40": 6, "40 to 50": 6, "50 to 60": 5, "60 to 70": 3, "70 to 80": 3, "80 to 90": 4, "90 to 100": 2, "over 100": 5}, "percent_of_heat_by_branch": {"1": 26, "2": 27, "3": 19, "4": 2, "5": 2, "6": 4, "7 to 24": 21}, "modes_that_carry_the_most_heat": [{"branch": 3, "at": "q = (1/11, 0, 0)", "equivalent_wavevectors": 4, "frequency_cm-1": 18, "speed_km_per_s": 3.4, "lifetime_ps": 52, "percent_of_heat": 6.0}, {"branch": 3, "at": "q = (0, 0, 1/5)", "equivalent_wavevectors": 2, "frequency_cm-1": 20, "speed_km_per_s": 3.6, "lifetime_ps": 64, "percent_of_heat": 4.5}, {"branch": 2, "at": "q = (1/11, 0, 0)", "equivalent_wavevectors": 4, "frequency_cm-1": 11, "speed_km_per_s": 2.0, "lifetime_ps": 110, "percent_of_heat": 4.4}, {"branch": 3, "at": "q = (1/11, 0, 1/5)", "equivalent_wavevectors": 8, "frequency_cm-1": 28, "speed_km_per_s": 3.3, "lifetime_ps": 20, "percent_of_heat": 3.9}, {"branch": 1, "at": "q = (1/11, 0, 1/5)", "equivalent_wavevectors": 8, "frequency_cm-1": 9, "speed_km_per_s": 1.2, "lifetime_ps": 120, "percent_of_heat": 3.3}, {"branch": 1, "at": "q = (1/11, 0, 0)", "equivalent_wavevectors": 4, "frequency_cm-1": 9, "speed_km_per_s": 1.7, "lifetime_ps": 100, "percent_of_heat": 3.1}, {"branch": 2, "at": "q = (1/11, 0, 1/5)", "equivalent_wavevectors": 8, "frequency_cm-1": 14, "speed_km_per_s": 1.8, "lifetime_ps": 49, "percent_of_heat": 2.8}, {"branch": 1, "at": "q = (1/11, 1/11, 0)", "equivalent_wavevectors": 4, "frequency_cm-1": 9, "speed_km_per_s": 1.2, "lifetime_ps": 190, "percent_of_heat": 2.2}], "heat_capacity_weighted_anharmonic_linewidth_percent_of_frequency": 4.6, "cubic_forces_at_classical_thermal_displacements_percent_of_harmonic": 24, "four_phonon_percent_of_heat_carrying_phonons_scattering": 34, "tunnelling_percent_of_conductivity": 9}, "ground_state": {"method": "r²SCAN+rVV10", "program": "dft", "energy_above_hull_meV_per_atom": 24, "magnetic_order": "none"}, "notes_on_the_results": {"notes": ["In r²SCAN+rVV10 the crystal has no gap, or one of under 0.1 eV. Heat that electrons carry, which is most of a good metal's, is left out, and so is their scattering of phonons. In our test, InAs, InSb and black phosphorus, whose calculated gaps are under 0.1 eV, came within 13% of their measured conductivities. Cu, TiC and θ-TaN came within 15% of the lattice's part in published calculations that have that scattering, but W was 4 times as high. Al was about 2 to 3.5 times as high as published even without it. TiN, HfN, TaC and NbC, which were checked for their high values, were 4 to 9 times as high as published lattice parts.", "The conductivity would be 60% higher without four-phonon scattering, and 1% lower in the relaxation-time approximation.", "Our own correction for the longest sound waves, which phono3py's mesh samples poorly, gives 14% of the conductivity.", "Tunnelling isn't calculated again for the mean values without four-phonon scattering, with one isotope of each element and in grains, but is held at 0.12 W/(m K).", "By the fitted force constants, the lowest optical mode at Γ is 36 cm⁻¹, moving the atoms mostly perpendicular to c, with 38% of its kinetic energy on Ag, 29% on Se and 19% on Cu; and the lowest mode of the waves that double the cell, at q = (1/2, 1/2, 0), is 27 cm⁻¹, moving the atoms mostly perpendicular to c, with 51% of its kinetic energy on Ag, 31% on Se and 14% on Cd. Under 40 cm⁻¹ the fit can be off by tens of cm⁻¹, and can hide a weak instability.", "At 300 K its phonons are strongly damped. Heat then also shifts their frequencies, which is left out, and can change the value by a third or more.", "A separate calculation of its harmonic spectrum, by frozen waves, found no imaginary mode at its own wavevectors."]}, "run_times": {"this_property": ["Drawing of randomly displaced supercells: 1 s on 4 vCPUs (Intel Xeon).", "r²SCAN+rVV10 single point, 182 runs: from 20 s (24 atoms, 40 k-points) to 2.2 min (40 atoms, 60 k-points) on 16 vCPUs (AMD EPYC), summing to 2.0 h.", "phono3py and FourPhonon, phonon Boltzmann transport with three-phonon scattering and randomly sampled four-phonon processes, after a fit of force constants to given forces (8 atoms, 1,210 three-phonon q-points): 2.3 min on 16 vCPUs (Intel Xeon).", "Together these used 32 vCPU-hours."]}}